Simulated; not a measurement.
{"material": "amorphous SiO₂/largely crystalline HfO₂ with an oxide layer of Ti, at 3.6×10¹⁴ cations/cm²", "family": "thinner and thicker dipole layers between amorphous silica and largely crystalline hafnia", "design": {"dopant": "Ti", "codopant": null, "share": 50, "cations": 4}, "added_cations_1e14_per_cm2": {"Ti": 3.63}, "method": "Learned potentials made this structure. NEP89 quenched the two films, and PET-MAD relaxed them, and then, with every mass set to 25 u, melted the middle of the stack at 5000 K, held it at 3200 K for 4.5 ps, cooled it to 1400 K in 9 ps and then to 100 K, and relaxed it. r²SCAN at 500 eV (PAW, Γ point, dipole correction) then relaxed it for up to 12 steps, towards 0.12 eV/Å. Atoms tagged 0 stayed where the potentials put them, and those tagged 2 moved as one body. The undoped stacks' and crystalline oxides' values were calculated beforehand in the DFT code, with the same PAW files. A threshold shift is the vacuum step of a blank, which is the same stack with a layer of HfO₂, less this stack's. The blank's layer has as many cations as this one. What HSE06 adds to the blank is taken from a blank with eight. No cell was tested for whether bonds still join the silica to the hafnia.", "check_against_measurements": "At this dose the method failed its check. With La, Al and Y, mean shifts from the blank were 0.165 V off, where predicting no shift gives 0.166, though the three came out in the measured order. From the stack with no layer, which wasn't the check's zero, they were 0.05 V off. The measured values were interpolated or scaled from other doses, and the other elements and quantities are unchecked at this one. Measured with Ti alone, in other stacks: about +0.25 V for 1 nm of its oxide (Maeng et al., Applied Physics Letters 96, 082905, 2010).", "limits": "There is no silicon channel, gate metal or fixed charge, and the layer was put at the interface by hand. The potentials have no explicit long-range electrostatics. PET-MAD's energies favour large dipoles more than r²SCAN's do, so it probably exaggerates differences between layers. The slab's free faces can set its gap. The melt's height is fixed by an assumed volume for each oxide, which the added thickness mostly repeats.", "note": "This is one small glass. Its step scatters from glass to glass by 0.6 to 1.2 V, depending on the layer, so only the mean of many is a prediction. A state's shares are as the DFT code divides it among the atoms, and another division would give other shares.", "zero_of_the_shifts": "The blank only adds HfO₂ to HfO₂, which should shift nothing, yet its vacuum step lies 0.21 ± 0.05 V from that of the stack with no layer, for an unknown cause. So the zero of these shifts is unsure by about that much, and those from the blank were mostly more negative than the measured ones. This layer's mean shift is negative from the blank and positive from the stack with no layer, so the calculation doesn't show which way it moves a threshold.", "threshold_shift_of_all_cells_V": {"mean": -0.083, "standard_error": 0.065, "cells": 126, "mean_from_the_stack_with_no_layer": 0.122}, "r2SCAN": {"vacuum_step_hafnia_less_silica_eV": -1.592, "slab_gap_eV": 3.642, "highest_filled_state_shares": {"Si": 0.02, "O": 0.96, "Hf": 0.02, "Ti": 0.0}, "lowest_empty_state_shares": {"Si": 0.0, "O": 0.19, "Hf": 0.04, "Ti": 0.77}, "threshold_shift_V": 0.148, "largest_force_left_eV_per_angstrom": 0.105, "dopants": {"Ti": {"effective_coordination_number": 4.12, "oxygen_bond_angstrom": 1.837, "share_of_its_oxygens_on_Si": 0.44, "share_of_its_oxygens_on_Hf": 0.56}}, "Si_O_Si_bridges": 42, "oxygens_on_one_Si": 12, "O_O_bonds": 0}, "structure_from_the_learned_potentials": {"cell_angstrom": [10.5, 10.5, 28.0], "elements": "Si O O O O O O Si O Si O O Si O Si Si O O O O O O O Si O Si Si Si O Si O O Si O Si O O O Si Si O O O O O O Si Si O O O O O O Si Si O O O O O Si Si O O O O Si O Si O Si Hf O O Hf O O Hf Hf Hf O O Hf O O Hf O O O O O O Hf Hf O O Hf O O O O O O O O Hf O O Hf O O Hf Hf O O Hf O O O O O O Hf O Hf O O O Hf O O O Hf Hf Hf Hf O O O O O Hf Hf O O O O O Ti Ti Ti O O Ti O", "tags": "111010101010111010011001010101100011111010010110000111001101001101000001211112221112221121212212111211121112221221221211222121111212212121212222111111111111", "positions_angstrom": [[6.726, 6.456, 11.708], [0.187, 9.946, 11.649], [10.272, 6.784, 13.469], [4.388, 4.452, 6.291], [1.741, 6.943, 11.909], [7.135, 4.186, 6.224], [9.545, 3.025, 11.709], [8.097, 5.47, 6.6], [8.847, 3.651, 14.846], [2.338, 1.19, 6.036], [6.015, 1.348, 10.009], [5.652, 2.505, 7.669], [5.035, 8.116, 9.792], [7.381, 5.339, 10.712], [8.898, 7.503, 13.825], [0.326, 8.301, 8.661], [8.061, 9.843, 11.464], [5.387, 7.601, 8.269], [7.51, 8.94, 7.202], [6.438, 9.827, 13.582], [4.872, 4.634, 15.012], [2.685, 3.723, 8.004], [7.8, 0.941, 7.793], [9.728, 2.516, 10.154], [9.202, 10.196, 5.647], [4.551, 0.748, 10.506], [0.176, 9.542, 5.978], [1.286, 6.282, 13.321], [9.549, 5.746, 5.899], [1.437, 10.42, 12.523], [8.998, 9.147, 13.787], [5.148, 8.707, 6.007], [6.307, 1.23, 8.44], [0.181, 9.492, 7.592], [2.416, 8.039, 10.983], [5.53, 5.808, 12.602], [9.553, 8.654, 9.645], [3.743, 7.344, 10.388], [7.504, 4.629, 9.274], [5.132, 10.328, 6.263], [7.838, 7.018, 12.712], [1.743, 5.409, 6.063], [5.978, 4.854, 8.505], [1.328, 4.673, 13.045], [0.517, 6.892, 7.87], [3.364, 1.665, 9.774], [5.279, 4.413, 13.416], [0.481, 6.482, 6.296], [0.49, 7.967, 5.511], [2.345, 2.781, 5.578], [3.814, 0.568, 5.718], [4.606, 9.664, 10.059], [1.587, 8.479, 9.664], [8.352, 3.218, 9.475], [2.765, 4.144, 6.433], [6.256, 7.944, 6.938], [6.233, 7.692, 10.791], [1.28, 9.976, 14.069], [8.501, 5.274, 8.175], [2.666, 9.377, 11.998], [6.557, 0.323, 5.601], [7.849, 10.387, 6.531], [7.916, 10.143, 13.056], [9.485, 0.918, 9.936], [1.267, 0.123, 5.406], [0.783, 2.71, 9.528], [5.297, 0.058, 7.889], [2.272, 2.344, 8.749], [1.971, 1.234, 7.619], [5.749, 4.013, 7.115], [7.004, 6.656, 6.32], [9.431, 9.963, 10.621], [10.004, 2.172, 22.159], [4.93, 7.451, 17.651], [7.103, 3.903, 18.947], [0.962, 5.773, 18.423], [7.599, 9.253, 17.189], [3.606, 3.921, 22.585], [2.164, 7.42, 21.064], [4.754, 5.669, 22.151], [3.516, 4.041, 16.352], [4.772, 4.238, 18.025], [7.295, 5.678, 16.992], [10.002, 5.672, 22.167], [6.004, 5.67, 20.567], [6.046, 0.419, 22.533], [0.798, 1.939, 18.44], [3.745, 2.234, 17.356], [8.854, 7.423, 22.594], [2.065, 0.366, 18.965], [8.858, 0.428, 22.593], [9.863, 5.365, 17.256], [8.855, 3.92, 22.589], [4.753, 9.167, 22.157], [0.901, 9.087, 18.433], [0.754, 9.165, 20.582], [8.261, 1.198, 13.324], [8.429, 3.981, 16.743], [9.307, 0.682, 15.652], [0.797, 3.923, 22.532], [7.253, 7.405, 18.954], [3.987, 3.65, 12.773], [9.996, 0.234, 18.596], [3.282, 9.168, 20.77], [9.532, 2.582, 17.719], [4.77, 0.08, 17.919], [3.297, 7.494, 16.07], [8.533, 2.173, 20.77], [0.798, 0.422, 22.532], [7.419, 7.422, 21.06], [7.012, 2.251, 16.927], [3.606, 7.42, 22.584], [10.005, 9.171, 22.169], [5.991, 5.737, 18.453], [8.532, 9.174, 20.783], [3.278, 5.67, 20.768], [8.416, 0.714, 17.44], [0.76, 2.171, 20.576], [1.598, 3.835, 18.832], [7.029, 0.543, 18.981], [0.752, 5.674, 20.58], [3.285, 2.169, 20.775], [6.047, 3.926, 22.532], [5.678, 2.303, 18.405], [3.606, 0.418, 22.588], [6.016, 9.101, 18.42], [10.112, 7.453, 18.665], [3.963, 0.515, 15.182], [1.349, 1.001, 16.61], [7.42, 0.423, 21.065], [2.079, 7.442, 18.962], [8.531, 5.673, 20.779], [6.046, 7.416, 22.528], [8.675, 7.372, 17.23], [7.417, 3.923, 21.06], [4.519, 9.954, 13.621], [4.753, 2.17, 22.164], [2.524, 5.674, 16.985], [6.007, 2.176, 20.581], [6.654, 3.562, 13.183], [0.796, 7.422, 22.542], [6.007, 9.166, 20.575], [2.168, 3.92, 21.059], [2.169, 0.419, 21.061], [4.345, 8.266, 14.66], [2.385, 3.108, 15.014], [10.337, 8.833, 16.622], [2.128, 6.739, 14.614], [8.495, 7.128, 15.305], [0.293, 10.273, 15.569], [3.282, 0.471, 16.823], [2.303, 3.16, 13.235], [1.743, 1.502, 12.508], [2.463, 9.132, 16.856], [8.386, 2.973, 13.209], [4.487, 0.787, 12.093]]}, "structure_after_r2SCAN": {"cell_angstrom": [10.5, 10.5, 28.0], "elements": "Si O O O O O O Si O Si O O Si O Si Si O O O O O O O Si O Si Si Si O Si O O Si O Si O O O Si Si O O O O O O Si Si O O O O O O Si Si O O O O O Si Si O O O O Si O Si O Si Hf O O Hf O O Hf Hf Hf O O Hf O O Hf O O O O O O Hf Hf O O Hf O O O O O O O O Hf O O Hf O O Hf Hf O O Hf O O O O O O Hf O Hf O O O Hf O O O Hf Hf Hf Hf O O O O O Hf Hf O O O O O Ti Ti Ti O O Ti O", "tags": "111010101010111010011001010101100011111010010110000111001101001101000001211112221112221121212212111211121112221221221211222121111212212121212222111111111111", "positions_angstrom": [[6.641, 6.299, 11.676], [0.154, 9.772, 11.608], [10.243, 6.528, 13.232], [4.388, 4.452, 6.291], [1.734, 6.725, 11.738], [7.135, 4.186, 6.224], [9.51, 2.872, 11.689], [8.097, 5.47, 6.6], [8.882, 3.282, 14.787], [2.338, 1.19, 6.036], [6.01, 1.312, 10.013], [5.652, 2.505, 7.669], [5.023, 8.057, 9.78], [7.357, 5.219, 10.698], [8.9, 7.237, 13.707], [0.326, 8.301, 8.661], [8.032, 9.678, 11.403], [5.387, 7.601, 8.269], [7.51, 8.94, 7.202], [6.438, 9.564, 13.526], [4.78, 4.434, 14.923], [2.685, 3.723, 8.004], [7.8, 0.941, 7.793], [9.719, 2.43, 10.121], [9.202, 10.196, 5.647], [4.546, 0.695, 10.488], [0.176, 9.542, 5.978], [1.26, 6.025, 13.126], [9.549, 5.746, 5.899], [1.449, 10.21, 12.419], [9.005, 8.882, 13.706], [5.148, 8.707, 6.007], [6.307, 1.23, 8.44], [0.181, 9.492, 7.592], [2.409, 7.873, 10.883], [5.441, 5.606, 12.522], [9.524, 8.573, 9.598], [3.731, 7.222, 10.263], [7.512, 4.573, 9.244], [5.132, 10.328, 6.263], [7.742, 6.832, 12.687], [1.743, 5.409, 6.063], [5.978, 4.854, 8.505], [1.317, 4.42, 12.866], [0.517, 6.892, 7.87], [3.367, 1.639, 9.769], [5.23, 4.209, 13.334], [0.481, 6.482, 6.296], [0.49, 7.967, 5.511], [2.345, 2.781, 5.578], [3.814, 0.568, 5.718], [4.614, 9.602, 10.048], [1.6, 8.469, 9.626], [8.369, 3.162, 9.423], [2.765, 4.144, 6.433], [6.256, 7.944, 6.938], [6.164, 7.582, 10.82], [1.362, 9.712, 13.943], [8.501, 5.274, 8.175], [2.689, 9.18, 11.905], [6.557, 0.323, 5.601], [7.849, 10.387, 6.531], [7.909, 9.897, 13.007], [9.476, 0.829, 9.919], [1.267, 0.123, 5.406], [0.777, 2.661, 9.524], [5.297, 0.058, 7.889], [2.272, 2.344, 8.749], [1.971, 1.234, 7.619], [5.749, 4.013, 7.115], [7.004, 6.656, 6.32], [9.403, 9.867, 10.583], [10.099, 1.67, 21.974], [5.031, 6.98, 17.453], [7.214, 3.419, 18.742], [1.045, 5.299, 18.25], [7.692, 8.776, 17.037], [3.701, 3.419, 22.401], [2.258, 6.917, 20.879], [4.849, 5.167, 21.967], [3.522, 3.597, 16.25], [4.864, 3.756, 17.849], [7.356, 5.219, 16.811], [10.097, 5.169, 21.982], [6.099, 5.168, 20.382], [6.141, -0.083, 22.348], [0.882, 1.454, 18.272], [3.787, 1.76, 17.226], [8.949, 6.92, 22.409], [2.174, -0.129, 18.783], [8.952, -0.074, 22.409], [9.909, 4.893, 17.145], [8.95, 3.418, 22.404], [4.848, 8.664, 21.972], [1.012, 8.601, 18.245], [0.848, 8.662, 20.397], [8.234, 0.955, 13.274], [8.467, 3.501, 16.698], [9.36, 0.296, 15.513], [0.892, 3.421, 22.347], [7.338, 6.917, 18.779], [3.977, 3.42, 12.66], [10.094, -0.258, 18.444], [3.376, 8.666, 20.585], [9.607, 2.094, 17.616], [4.88, -0.382, 17.744], [3.407, 7.035, 15.817], [8.628, 1.67, 20.585], [0.892, -0.081, 22.347], [7.514, 6.919, 20.875], [7.074, 1.743, 16.762], [3.701, 6.917, 22.4], [10.1, 8.668, 21.984], [6.052, 5.278, 18.259], [8.627, 8.671, 20.598], [3.373, 5.168, 20.584], [8.504, 0.228, 17.303], [0.855, 1.668, 20.392], [1.708, 3.35, 18.622], [7.11, 0.049, 18.817], [0.847, 5.172, 20.395], [3.38, 1.666, 20.59], [6.142, 3.424, 22.347], [5.741, 1.8, 18.222], [3.701, -0.085, 22.403], [6.106, 8.62, 18.239], [10.214, 6.988, 18.5], [4.006, 0.147, 15.053], [1.417, 0.536, 16.46], [7.515, -0.08, 20.881], [2.172, 6.952, 18.796], [8.626, 5.17, 20.594], [6.141, 6.914, 22.343], [8.767, 6.886, 17.09], [7.512, 3.42, 20.875], [4.518, 9.65, 13.46], [4.848, 1.667, 21.98], [2.546, 5.243, 16.789], [6.102, 1.674, 20.397], [6.62, 3.379, 13.165], [0.891, 6.92, 22.357], [6.102, 8.663, 20.39], [2.263, 3.417, 20.874], [2.264, -0.084, 20.876], [4.374, 7.909, 14.418], [2.37, 2.77, 14.871], [10.427, 8.389, 16.454], [2.096, 6.453, 14.43], [8.575, 6.758, 15.173], [0.326, 9.862, 15.421], [3.351, -0.008, 16.696], [2.295, 2.916, 13.099], [1.725, 1.286, 12.357], [2.583, 8.639, 16.69], [8.341, 2.731, 13.155], [4.48, 0.652, 12.079]]}, "run_times": ["melt and quench of 2 cells with the learned potential PET-MAD, 64 runs (156 atoms): 2,020 to 5,730 s each on 4 vCPUs (AMD EPYC, Intel Xeon).", "r²SCAN relaxation, 128 runs (156 atoms): 102 to 724 s each on 16 vCPUs (AMD EPYC, Intel Xeon).", "HSE06 single point, 4 runs (156 atoms): 364 to 575 s each on 16 vCPUs (AMD EPYC)."]}